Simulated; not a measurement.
{"formula": "RuBe2", "space_group": "P6_3/mmc", "property": "plasma frequency and Fermi velocity", "method": {"name": "r²SCAN", "program": "The DFT code and BoltzTraP2 26.3.1", "known_error": "In our tests on 28 metals, its plasma frequencies missed the measured ones by 13% in the median and were mostly too high, most of all in the magnets Fe and FeSn, at 1.7 and 2.6 times the measured."}, "notes": ["BoltzTraP2 interpolated the bands from 6289 irreducible k-points. The sums over the Fermi surface are at 300 K, without spin–orbit coupling. The plasma frequency is Drude's, unscreened. All electrons are taken to have one mean free path λ, which isn't calculated. Correlations that make electrons heavier are left out.", "These are the figures of the magnetic order that is given, and can change much with that order.", "The remaining notes are on the crystal's structure and ground state.", "A real form can lie above another if it is made at high pressure or temperature. DFT can also misrank two forms, as r²SCAN puts rutile above anatase, and hcp Co above bcc."], "caution": "The crystal's structure or ground state is in some doubt; see the notes after the results.", "structure": {"cell": {"a": 4.322, "c": 7.016}, "sites": [["Ru", "4f", "1/3", "2/3", 0.0617], ["Be", "2a", 0, 0, 0], ["Be", "6h", 0.8308, 0.6616, 0.25]], "relaxed_in": "r²SCAN", "starting_structure": "a calculated one from the Materials Project"}, "values": {"plasma_frequency_eV": 4.07, "rms_fermi_velocity_1e5_m_per_s": 3.16, "resistivity_times_mean_free_path_1e-16_ohm_m2": 10.4, "lowest_plasma_frequency_eV": 3.95, "highest_plasma_frequency_eV": 4.14, "resistivity_times_mean_free_path_along_best_axis_1e-16_ohm_m2": 10.3, "resistivity_times_mean_free_path_along_worst_axis_1e-16_ohm_m2": 10.6, "spin_polarisation_of_current_percent": -5}, "ground_state": {"method": "r²SCAN", "program": "dft", "energy_above_hull_meV_per_atom": 91, "magnetic_order": "ferromagnetic", "kind_of_order_is_decided_in_this_method": false}, "notes_on_the_results": {"notes": ["The plasma frequency is 4.14 eV in the ab plane and 3.95 along c, with a root mean square of 4.07.", "The resistivity times λ is 10.3 × 10⁻¹⁶ Ω m² in the ab plane and 10.6 along c, with a harmonic mean of 10.4.", "The mean plasma frequency is 2.81 eV for the majority spin and 2.95 eV for the minority spin, which add in squares. In these sums the two spins have 0.36 and 0.25 states per eV and atom, with root-mean-square velocities of 2.82 and 3.59 × 10⁵ m/s. With one relaxation time, the current's spin polarisation is 5%, in favour of the minority spin.", "The remaining notes are on the crystal's structure and ground state.", "The crystal lies 91 meV per atom above another structure of this formula, one from our own calculations in space group P-62m.", "The magnetic order is undecided, since the lowest states are too close to rank with confidence. DFT often gives a metal weak moments that the real one lacks, so this one's may not be real.", "The ground state leaves out spin–orbit coupling, which is strong on Ru, and can change or remove the moments, and with them the order and any gap."]}, "run_times": {"this_property": ["r²SCAN single point with band energies, 21 runs (12 atoms, 1,008 k-points, spin-polarised): from 9 s (bands at 64 k-points) to 46 s (bands at 786 k-points) on 16 vCPUs, summing to 6.4 min.", "BoltzTraP2, band interpolation and Boltzmann transport, 5 runs (12 atoms): from 9 s (16 bands, 162 irreducible k-points) to 72 s (16 bands, 2,366 irreducible k-points) on 4 vCPUs, summing to 2.0 min.", "BoltzTraP2, band interpolation and Boltzmann transport (12 atoms, 16 bands, 6,289 irreducible k-points): 4.7 min on 32 vCPUs (AMD EPYC).", "Together these used 4.3 vCPU-hours."]}}